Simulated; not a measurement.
{"formula": "Al3Si", "space_group": "Pm-3m", "property": "relaxed structure and formation energy", "method": {"name": "r²SCAN", "program": "dft", "known_error": "On alloys and other crystals with few anions or none in our tests, it missed measured formation enthalpies by 0.05 eV per atom and volumes by 1.5% on average. Its competing phases and elements may have used one too. Put on one zero, their energies agreed within 0.13 meV per atom in nine of ten, but about one magnetic run in fifty ended in another state."}, "notes": ["A learned potential took the relaxation's first steps, and DFT finished it. No distortion of lower symmetry was looked for, except any that an order of spins or orbitals brings, so the crystal may be unstable against one.", "The hull is built from a list of measured and predicted phases of these elements, in the same method. Most of those were relaxed by a learned potential and then loosely by DFT, which in a few left the potential's cell as it was.", "The states at the Fermi level are averaged over about 0.1 eV.", "The formation energy is relative to fcc Al and diamond Si.", "Our list of phases has no other structure of this formula, so none was compared."], "structure": {"cell": {"a": 3.943}, "sites": [["Al", "3c", 0, 0.5, 0.5], ["Si", "1a", 0, 0, 0]], "relaxed_in": "r²SCAN", "before_relaxation": {"source": "a calculated one from the Alexandria database", "space_group": "Pm-3m", "cell": {"a": 3.988}, "sites": [["Al", "3c", 0, 0.5, 0.5], ["Si", "1a", 0, 0, 0]]}}, "values": {"formation_energy_eV_per_atom": 0.155, "energy_above_hull_meV_per_atom": 155, "cohesive_energy_eV_per_atom": 3.71, "band_gap_eV": 0.0, "states_at_fermi_level_per_eV_per_atom": 0.36, "unenhanced_sommerfeld_coefficient_mJ_per_K2_per_mol_of_atoms": 0.86, "density_g_per_cm3": 2.95, "volume_Å3_per_atom": 15.32, "magnetic_order": "none", "dimensions_of_bonding": 3, "is_polar": false, "nearest_neighbours_Å": {"Al–Al": 2.79, "Al–Si": 2.79}, "neighbours": {"Al": "8 Al at 2.79 Å and 4 Si at 2.79 Å [cuboctahedron]", "Si": "12 Al at 2.79 Å [cuboctahedron]"}, "shortest_distances_of_other_pairs_Å": {"Si–Si": 3.94}, "lowest_mixture_of_other_formulas": [{"formula": "Al", "share_of_atoms": 0.75}, {"formula": "Si", "share_of_atoms": 0.25}], "energy_above_that_mixture_meV_per_atom": 155}, "notes_on_the_results": {"notes": ["No lower state came from starting with parallel or opposed spins."]}, "run_times": {"relaxation_and_ground_state": ["The learned potential PET-MAD, first guess at the structure, which DFT may not use (4 atoms): 12 s on 4 vCPUs (AMD EPYC).", "r²SCAN single point, 9 runs: from 2 s (4 atoms, 500 k-points, light settings) to 5 s (8 atoms, 432 k-points, spin-polarised, light settings) on 4 vCPUs, summing to 31 s.", "r²SCAN relaxation, 2 runs (4 atoms): 3 s (686 k-points, 4 steps) and 8 s (3,456 k-points, 5 steps) on 4 vCPUs (Intel Xeon).", "r²SCAN single point with band energies (4 atoms, 686 k-points, bands at 140 k-points): 4 s on 4 vCPUs (AMD EPYC 9R45).", "Together these used 3.9 vCPU-minutes."]}}